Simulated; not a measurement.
{"material": "amorphous SiO₂/largely crystalline HfO₂ with an oxide layer of 75% Ho and 25% Ba", "family": "dipole layers between amorphous silica and largely crystalline hafnia", "design": {"dopant": "Ba", "codopant": "Ho", "share": 75}, "added_cations_1e14_per_cm2": {"Ba": 1.81, "Ho": 5.44}, "method": "Learned potentials made this structure. NEP89 quenched the two films, and PET-MAD relaxed them, and then, with every mass set to 25 u, melted the middle of the stack at 5000 K, held it at 3200 K for 4.5 ps, cooled it to 1400 K in 9 ps and then to 100 K, and relaxed it. r²SCAN in our DFT code at 500 eV (PAW, Γ point, dipole correction) then relaxed it for up to 12 steps, towards 0.12 eV/Å. Atoms tagged 0 stayed where the potentials put them, and those tagged 2 moved as one body. The undoped stacks' and crystalline oxides' values were calculated beforehand in our DFT code, with the same PAW files. A threshold shift is the vacuum step of a blank, which is the same stack with a layer of HfO₂, less this stack's. The learned potential is poor for open 4f shells, so it melted Y in place of Ho, and only the DFT relaxation tells the two apart. There Ho is trivalent, with its 4f electrons held in the core, so their levels are left out of the gap.", "check_against_measurements": "This method missed its check: for six elements, differences between mean shifts were 0.32 V off, where 0.25 was allowed and predicting no change gives 0.44. That supports a large change's direction, and not its size. The other quantities are unchecked. No measured shift was compared for Ba. No measured shift was compared for Ho.", "limits": "There is no silicon channel, gate metal or fixed charge, and the layer was put at the interface by hand. The potentials have no explicit long-range electrostatics. PET-MAD's energies favour large dipoles more than r²SCAN's do, so it probably exaggerates differences between layers. The slab's free faces can set its gap. The melt's height is fixed by an assumed volume for each oxide, which the added thickness mostly repeats.", "note": "This is one small glass. Its step scatters from glass to glass by 0.6 to 1.2 V, depending on the layer, so only the mean of many is a prediction. A state's shares are as our DFT code divides it among the atoms, and another division would give other shares.", "caution": "Some of these results are doubtful; see the notes after them.", "zero_of_the_shifts": "The blank only adds HfO₂ to HfO₂, which should shift nothing, yet its vacuum step lies 0.26 ± 0.05 V from that of the stack with no layer, for an unknown cause. So the zero of these shifts is unsure by about that much, and those from the blank were mostly more negative than the measured ones.", "threshold_shift_of_all_cells_V": {"mean": -0.553, "standard_error": 0.078, "cells": 128, "mean_from_the_stack_with_no_layer": -0.289}, "r2SCAN": {"vacuum_step_hafnia_less_silica_eV": -0.232, "slab_gap_eV": 4.107, "highest_filled_state_shares": {"Si": 0.01, "O": 0.95, "Hf": 0.03, "Ho": 0.01, "Ba": 0.0}, "lowest_empty_state_shares": {"Si": 0.11, "O": 0.62, "Hf": 0.07, "Ho": 0.15, "Ba": 0.06}, "threshold_shift_V": -0.73, "largest_force_left_eV_per_angstrom": 0.118, "dopants": {"Ba": {"effective_coordination_number": 5.67, "oxygen_bond_angstrom": 2.791, "share_of_its_oxygens_on_Si": 0.64, "share_of_its_oxygens_on_Hf": 0.36}, "Ho": {"effective_coordination_number": 5.07, "oxygen_bond_angstrom": 2.264, "share_of_its_oxygens_on_Si": 0.48, "share_of_its_oxygens_on_Hf": 0.52}}, "Si_O_Si_bridges": 41, "oxygens_on_one_Si": 14, "O_O_bonds": 0}, "structure_from_the_learned_potentials": {"cell_angstrom": [10.5, 10.5, 29.0], "elements": "Si O Si O O Si Si O Si O O O O Si O Si O O O O Si O Si O O Si Si Si O O O O Si O O Si O O O Si O O O Si O Si O O O O O O O Si Si O O O O O O O Si Si Si O Si O O Si O O Hf Hf Hf Hf Hf O O O Hf Hf O Hf Hf O O O O O O Hf O O O O O O Hf Hf O Hf O O O O O O Hf O O O Hf O Hf O Hf Hf O O O O O Hf O Hf O O O O O Hf Hf O Hf Hf O O O O O O O O Ho O Ho O Ba O Ho O Ho O Ho O O O Ho Ba O O O", "tags": "1111001010010000000001011110000101010010101000101011001100011111111100112221222221112211211212121111121211121212221211212212121212211221211121221111111111111111111", "positions_angstrom": [[7.836, 5.108, 8.781], [5.293, 3.353, 11.343], [1.504, 0.872, 15.671], [4.314, 2.881, 13.741], [0.617, 8.298, 5.607], [5.634, 7.336, 8.287], [6.629, 4.311, 11.509], [6.863, 6.361, 8.737], [3.006, 0.892, 10.532], [8.092, 10.269, 7.683], [0.619, 5.64, 5.742], [5.019, 8.1, 9.565], [3.835, 1.949, 5.116], [0.667, 4.243, 6.572], [4.625, 6.351, 7.461], [8.202, 0.136, 6.088], [4.425, 3.103, 7.358], [7.179, 9.641, 5.277], [0.771, 4.534, 8.171], [8.822, 2.155, 8.317], [4.677, 1.736, 8.196], [7.544, 4.248, 10.138], [8.435, 2.931, 6.95], [2.408, 8.765, 9.246], [9.217, 10.283, 12.27], [2.286, 5.98, 11.567], [3.929, 3.26, 12.223], [1.352, 7.004, 6.203], [7.817, 1.752, 5.966], [5.42, 7.312, 5.115], [9.778, 3.491, 6.25], [9.492, 7.686, 12.566], [3.579, 0.453, 5.759], [7.583, 3.651, 12.68], [2.006, 3.444, 6.14], [3.616, 8.486, 10.24], [9.753, 10.49, 5.608], [1.272, 7.04, 7.836], [3.356, 7.129, 11.083], [5.799, 8.831, 5.681], [3.811, 10.008, 10.908], [2.869, 7.014, 5.654], [6.567, 0.201, 12.699], [7.788, 0.97, 8.731], [6.238, 1.427, 8.52], [0.658, 9.84, 6.104], [9.327, 5.842, 8.863], [2.009, 0.063, 5.55], [10.424, 8.986, 10.238], [0.725, 9.852, 7.713], [7.952, 0.754, 10.321], [1.171, 9.24, 12.56], [3.978, 0.544, 7.337], [3.627, 3.347, 5.962], [7.714, 3.936, 14.342], [1.5, 0.577, 10.017], [5.976, 8.555, 7.274], [4.214, 4.76, 5.363], [7.401, 4.099, 7.473], [1.893, 6.458, 13.037], [6.878, 7.613, 14.522], [3.812, 1.832, 9.535], [10.221, 8.955, 11.918], [0.479, 5.95, 8.87], [7.66, 10.241, 11.59], [2.914, 4.457, 11.754], [1.052, 9.648, 9.277], [6.163, 5.765, 11.91], [4.566, 9.791, 5.198], [4.319, 6.324, 5.858], [5.136, 0.619, 15.53], [1.125, 5.944, 10.378], [6.901, 4.43, 22.353], [9.489, 2.677, 23.452], [4.238, 9.679, 23.444], [2.83, 4.454, 18.106], [9.491, 9.677, 23.449], [8.342, 0.93, 23.877], [5.492, 6.178, 21.869], [2.77, 6.179, 22.064], [1.655, 4.43, 22.356], [5.374, 6.459, 19.793], [3.688, 5.837, 19.154], [0.619, 2.593, 19.658], [9.488, 6.176, 23.451], [5.532, 4.433, 23.828], [9.016, 5.914, 19.393], [1.354, 4.433, 20.159], [0.282, 7.932, 23.818], [6.594, 6.273, 18.056], [4.174, 8.745, 13.176], [1.655, 7.93, 22.348], [3.589, 8.03, 15.663], [8.34, 4.43, 23.88], [4.386, 8.293, 19.882], [0.281, 4.425, 23.826], [1.698, 7.865, 20.276], [1.617, 0.833, 20.158], [0.452, 8.519, 16.889], [2.704, 9.552, 19.685], [6.474, 0.955, 20.198], [6.904, 7.925, 22.35], [3.684, 2.982, 19.148], [2.768, 2.682, 22.068], [7.737, 9.626, 18.437], [2.677, 1.166, 16.73], [6.917, 7.884, 20.171], [0.243, 2.672, 21.87], [5.488, 2.642, 19.696], [8.022, 6.176, 22.058], [6.413, 2.994, 17.925], [5.489, 2.688, 21.868], [6.905, 0.93, 22.35], [2.768, 9.68, 22.056], [8.22, 7.698, 18.426], [5.531, 0.931, 23.817], [3.893, 9.889, 16.682], [5.949, 9.648, 19.4], [8.342, 7.923, 23.877], [7.573, 2.483, 15.029], [8.017, 2.682, 22.063], [3.091, 7.934, 23.875], [5.545, 8.816, 17.316], [4.238, 2.681, 23.454], [2.434, 10.314, 14.706], [1.652, 0.93, 22.35], [9.231, 2.915, 19.282], [3.091, 0.928, 23.875], [6.509, 4.826, 14.99], [0.24, 9.681, 21.864], [5.532, 7.93, 23.821], [2.344, 8.241, 13.961], [7.991, 4.283, 18.563], [3.091, 4.433, 23.885], [4.24, 6.18, 23.454], [0.499, 6.33, 19.612], [5.491, 9.676, 21.861], [1.146, 5.795, 17.726], [4.01, 4.674, 16.526], [6.441, 4.455, 20.16], [0.247, 6.175, 21.871], [2.204, 9.1, 17.807], [0.282, 0.925, 23.824], [8.014, 9.677, 22.068], [0.198, 4.154, 16.17], [4.245, 0.106, 18.732], [5.438, 6.795, 16.096], [7.309, 8.781, 11.107], [7.685, 10.429, 15.904], [8.851, 4.658, 16.891], [4.489, 0.421, 13.451], [3.062, 1.803, 11.9], [6.056, 7.774, 12.501], [0.786, 2.166, 14.947], [9.024, 6.924, 14.494], [8.906, 7.975, 16.495], [9.235, 4.631, 14.318], [0.695, 7.594, 15.162], [5.328, 3.021, 15.83], [10.108, 2.28, 12.594], [1.158, 3.126, 17.811], [10.194, 8.057, 18.721], [0.255, 10.404, 16.24]]}, "structure_after_r2SCAN": {"cell_angstrom": [10.5, 10.5, 29.0], "elements": "Si O Si O O Si Si O Si O O O O Si O Si O O O O Si O Si O O Si Si Si O O O O Si O O Si O O O Si O O O Si O Si O O O O O O O Si Si O O O O O O O Si Si Si O Si O O Si O O Hf Hf Hf Hf Hf O O O Hf Hf O Hf Hf O O O O O O Hf O O O O O O Hf Hf O Hf O O O O O O Hf O O O Hf O Hf O Hf Hf O O O O O Hf O Hf O O O O O Hf Hf O Hf Hf O O O O O O O O Ho O Ho O Ba O Ho O Ho O Ho O O O Ho Ba O O O", "tags": "1111001010010000000001011110000101010010101000101011001100011111111100112221222221112211211212121111121211121212221211212212121212211221211121221111111111111111111", "positions_angstrom": [[7.856, 5.126, 8.74], [5.357, 3.257, 11.145], [1.792, 0.887, 15.307], [4.487, 2.86, 13.558], [0.617, 8.298, 5.607], [5.634, 7.336, 8.287], [6.685, 4.207, 11.398], [6.863, 6.361, 8.737], [2.977, 0.874, 10.486], [8.092, 10.269, 7.683], [0.619, 5.64, 5.742], [5.074, 8.098, 9.597], [3.835, 1.949, 5.116], [0.667, 4.243, 6.572], [4.625, 6.351, 7.461], [8.202, 0.136, 6.088], [4.425, 3.103, 7.358], [7.179, 9.641, 5.277], [0.771, 4.534, 8.171], [8.822, 2.155, 8.317], [4.677, 1.736, 8.196], [7.626, 4.225, 10.06], [8.435, 2.931, 6.95], [2.498, 8.794, 9.209], [9.391, 10.17, 12.173], [2.329, 5.866, 11.456], [4.012, 3.206, 12.068], [1.352, 7.004, 6.203], [7.817, 1.752, 5.966], [5.42, 7.312, 5.115], [9.778, 3.491, 6.25], [9.573, 7.565, 12.545], [3.579, 0.453, 5.759], [7.662, 3.49, 12.495], [2.006, 3.444, 6.14], [3.658, 8.471, 10.275], [9.753, 10.49, 5.608], [1.272, 7.04, 7.836], [3.325, 7.028, 10.923], [5.799, 8.831, 5.681], [3.845, 10.041, 10.859], [2.869, 7.014, 5.654], [6.746, 0.004, 12.615], [7.788, 0.97, 8.731], [6.238, 1.427, 8.52], [0.658, 9.84, 6.104], [9.326, 5.883, 8.785], [2.009, 0.063, 5.55], [10.469, 8.828, 10.146], [0.725, 9.852, 7.713], [8.039, 0.749, 10.299], [1.333, 9.014, 12.334], [3.978, 0.544, 7.337], [3.627, 3.347, 5.962], [7.968, 3.795, 14.111], [1.462, 0.528, 10.022], [5.976, 8.555, 7.274], [4.214, 4.76, 5.363], [7.401, 4.099, 7.473], [2.048, 6.257, 12.97], [7.07, 7.515, 14.35], [3.745, 1.837, 9.483], [10.32, 8.788, 11.834], [0.468, 5.955, 8.854], [7.844, 10.13, 11.488], [2.976, 4.355, 11.542], [1.089, 9.58, 9.254], [6.199, 5.646, 11.835], [4.566, 9.791, 5.198], [4.319, 6.324, 5.858], [5.37, 0.559, 15.2], [1.077, 5.88, 10.368], [7.211, 4.519, 21.979], [9.798, 2.766, 23.078], [4.548, 9.768, 23.07], [3.143, 4.51, 17.766], [9.8, 9.765, 23.075], [8.651, 1.019, 23.503], [5.802, 6.266, 21.495], [3.08, 6.268, 21.69], [1.964, 4.519, 21.982], [5.68, 6.548, 19.443], [4.046, 5.98, 18.649], [0.886, 2.676, 19.287], [9.797, 6.264, 23.077], [5.842, 4.521, 23.454], [9.319, 5.986, 19.047], [1.682, 4.501, 19.781], [0.591, 8.02, 23.444], [6.932, 6.31, 17.715], [4.383, 8.593, 12.828], [1.964, 8.019, 21.974], [3.83, 7.994, 15.372], [8.65, 4.519, 23.506], [4.675, 8.374, 19.58], [0.591, 4.514, 23.452], [1.992, 7.931, 19.904], [1.907, 0.925, 19.784], [0.694, 8.596, 16.575], [2.984, 9.622, 19.35], [6.773, 1.047, 19.825], [7.213, 8.013, 21.976], [4.04, 3.069, 18.799], [3.077, 2.77, 21.694], [7.983, 9.709, 18.065], [2.987, 1.186, 16.335], [7.21, 7.967, 19.814], [0.553, 2.761, 21.496], [5.853, 2.765, 19.333], [8.332, 6.264, 21.684], [6.724, 3.132, 17.546], [5.798, 2.776, 21.494], [7.214, 1.018, 21.976], [3.077, 9.769, 21.682], [8.509, 7.792, 18.119], [5.84, 1.02, 23.443], [4.159, 9.863, 16.383], [6.229, 9.733, 19.066], [8.651, 8.011, 23.503], [7.814, 2.37, 14.831], [8.326, 2.77, 21.689], [3.401, 8.022, 23.501], [5.778, 8.761, 17.019], [4.548, 2.77, 23.08], [2.673, 10.257, 14.349], [1.962, 1.018, 21.976], [9.527, 3.058, 18.805], [3.401, 1.017, 23.501], [6.836, 4.749, 14.787], [0.55, 9.77, 21.49], [5.842, 8.019, 23.447], [2.554, 8.103, 13.745], [8.294, 4.447, 18.093], [3.4, 4.522, 23.511], [4.549, 6.269, 23.08], [0.792, 6.392, 19.255], [5.8, 9.764, 21.487], [1.45, 5.828, 17.388], [4.288, 4.666, 16.158], [6.8, 4.563, 19.791], [0.556, 6.264, 21.497], [2.452, 9.159, 17.475], [0.591, 1.013, 23.45], [8.324, 9.766, 21.694], [0.581, 4.214, 15.805], [4.523, 0.146, 18.359], [5.633, 6.729, 15.865], [7.531, 8.7, 10.9], [7.886, 10.3, 15.433], [9.245, 4.987, 16.456], [4.638, 0.318, 13.186], [3.083, 1.774, 11.846], [6.316, 7.682, 12.329], [1.108, 2.199, 14.594], [9.132, 6.705, 14.464], [9.159, 8.055, 16.193], [9.505, 4.41, 13.975], [0.93, 7.529, 14.946], [5.569, 2.95, 15.555], [10.316, 2.265, 12.345], [1.48, 3.172, 17.44], [10.469, 8.146, 18.408], [0.525, 10.453, 15.862]]}, "notes_on_the_results": {"known_limit": "Where our DFT code holds a lanthanide's 4f shell in the core, it uses pslibrary's PAW files with an added f projector. That projector was set by agreement with VASP, so a repeat in VASP isn't wholly independent. "}, "run_times": ["melt and quench of 2 cells with the learned potential PET-MAD, 64 runs (163 atoms): 2,783 to 5,676 s each on 4 vCPUs (AMD EPYC, Intel Xeon).", "r²SCAN relaxation in our DFT code, 128 runs (163 atoms): 131 to 1,271 s each on 16 vCPUs (AMD EPYC, Intel Xeon).", "HSE06 single point in our DFT code, 4 runs (163 atoms): 660 to 1,453 s each on 16 vCPUs (Intel Xeon)."]}